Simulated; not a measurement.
{"property": "core-level binding energies and their shifts (XPS)", "surface": "bare Rh(111)", "species": "H2O2 (hydrogen peroxide), adsorbed whole. 1 of its O is bonded to 1 Rh of the surface.", "structure_from": "r²SCAN+rVV10 in our DFT code relaxed it, after a search with a learned potential. It's the lowest structure found in which the adsorbate stays whole, but the search also met a lower product of a reaction. In that functional it lies at -0.79 eV from the clean slab and the free adsorbate.", "series": ["Core levels after adsorption of oxidants on bare Rh(111), changing the oxidant", "Core levels after adsorption of H2O2 on the close-packed faces of bare metals, changing the metal"], "slab": "The slab was cut from the bulk crystal, with 4 atomic layers. The lowest 2 are held at the bulk's places. Here its cell has 64 Rh, 2 O and 2 H in all, on 0.99 nm², which makes 1.01 of the added species per nm².", "definition": "A binding energy is the energy that takes one electron out of that atom's core shell, with the other electrons relaxed and the nuclei held, as in the main line of an X-ray photoelectron spectrum (XPS). It counts from the Fermi level. For a shift from a gas, the clean face's work function is added. A shift is this line less the other, so that a positive one is a higher binding energy. Its initial-state part is the change in the depth of the shell's Kohn–Sham level without a hole, and its final-state part is the rest, which is negative where the hole is better screened. Satellites, multiplets and vibrations are left out.", "method": "Plane-wave PAW DFT in VASP 6.6.1, in r²SCAN, RPBE and PBEsol, all on that one structure, with a cutoff of 450 eV, real-space projectors, Gaussian smearing of 0.15 eV, a Γ-centred 3×3 mesh, and the Coulomb kernel cut off across the vacuum. The PAW files are Rh, O and H. Each energy is the difference of two self-consistent total energies, with and without the hole (ΔSCF). The hole is spherical and has no spin, and the rest of the core is frozen. The runs have no spin. The electron goes to the Fermi level. Our own classical correction, for a charge and its mirror image with the calculated dipole, takes out the repulsion of the hole's periodic images. Charges are Bader's, from critic2, and count the hole's own. They're only a rough guide to a shift, since a hole makes its atom's basin swell, and the border between two atoms of one element moves easily. So a species' gain of Bader electrons overstates what the hole draws from the slab, most of all where its atom is bonded to the surface. A bond here is a distance within about 0.4 Å of the sum of two covalent radii.", "scale": "The calculation gives only differences, so each functional is made to match one measured line of each element, which no shift depends on: O 1s at 539.9 eV in H2O gas (as given by Ozaki et al., 2016); Rh 3d5/2 at 307.2 eV from the Fermi level in rhodium (as given by the X-Ray Data Booklet).", "known_errors": "Our lab check was on faces of metals, clean and with atoms or small molecules. r²SCAN missed 19 measured shifts of the substrate's own top atoms by 0.07 eV on average, or 20% of their mean size (RPBE by 0.06 eV and PBEsol by 0.06 eV), and by 0.1 at most, and had the right sign in 15 of the 15 of 0.2 eV or more. It missed 34 binding energies by 0.20 eV on average, or 0.05% (RPBE by 0.26 eV and PBEsol by 0.27 eV), and by 0.7 at most. In a change of those from one species or surface to another it missed by 0.29 eV, or 23% of the changes' mean size. That met our own marks. On the molecules by which we chose the PAW files, r²SCAN's shifts differed on average from those of all-electron PySCF, whose whole core relaxes, by 0.03 eV for O (2%; 8 molecules; 0.05 eV in the final-state part alone). No all-electron calculation has tested the frozen core of Rh. In tests on Al, Cu or Ru, a line moved by 0.02 eV on average and 0.07 at most with the holes twice as far apart, at the same coverage (6 holes, in PBEsol); by 0.01 eV on average and 0.02 at most with a finer k-mesh (6 holes, in PBEsol); by 0.04 eV on average and 0.14 at most with a cutoff of 600 eV and exact projectors (6 holes, in r²SCAN). At the top of a tall species the holes' distance moved one by 0.11 eV. No thicker slab of a metal was tested. No shift of a surface species from a free molecule was checked against measurements, and such a one also has the error of the face's vacuum level. The lines are for this coverage, and include the field of the species in the other cells. In three PBEsol tests outside metals, a quarter of the coverage moved a line by 0.14 to 0.37 eV, or 14 to 27% of the species' change to the vacuum level. A line also depends on its structure: bonds 0.02 Å shorter moved one molecule's Hf 4f by 0.22 eV.", "substrate": {"about": "Its own lines are of a hole in a supercell of 64 atoms of the bulk crystal, at the slab's calculated lattice. The scales' crystals have lattices of their own, so even a pure metal's line can differ a little from the one that sets its scale.", "binding_energy_eV": {"Rh 3d5/2": {"r²SCAN": 307.22, "RPBE": 307.22, "PBEsol": 307.22}}, "clean_face's_work_function_eV": {"r²SCAN": 5.14, "RPBE": 4.97, "PBEsol": 5.29}, "work_function_with_the_species_in_r²SCAN_eV": 5.15}, "lines": [{"line": "O 1s", "atom": "O1", "which_is": "O in H2O2, bonded to H and O, and to Rh of the surface", "atoms_like_it_with_itself": 1, "bond_lengths_ang": {"H": [0.97], "O": [1.46], "surface Rh": [2.19]}, "height_over_the_clean_face's_outermost_heavy_atom_ang": 2.3, "binding_energy_eV": {"r²SCAN": 533.1, "RPBE": 532.99, "PBEsol": 533.04}, "shifts": [{"from": "free H2O2's O bonded to H and O", "eV": {"r²SCAN": -2.64, "RPBE": -2.89, "PBEsol": -2.64}, "initial-state_part_in_r²SCAN_eV": 1.85, "final-state_part_in_r²SCAN_eV": -4.49}], "in_r²SCAN": {"bader_charge_without_and_with_the_hole_e": [-0.68, -0.67], "species'_gain_of_bader_electrons_with_the_hole": 0.75, "correction_for_the_hole's_images_already_included_eV": 0.0}}, {"line": "O 1s", "atom": "O2", "which_is": "O in H2O2, bonded to H and O", "atoms_like_it_with_itself": 1, "bond_lengths_ang": {"H": [0.99], "O": [1.46]}, "height_over_the_clean_face's_outermost_heavy_atom_ang": 2.9, "binding_energy_eV": {"r²SCAN": 531.74, "RPBE": 531.63, "PBEsol": 531.62}, "shifts": [{"from": "free H2O2's O bonded to H and O", "eV": {"r²SCAN": -4.01, "RPBE": -4.25, "PBEsol": -4.06}, "initial-state_part_in_r²SCAN_eV": 0.8, "final-state_part_in_r²SCAN_eV": -4.81}], "in_r²SCAN": {"bader_charge_without_and_with_the_hole_e": [-0.59, -0.52], "species'_gain_of_bader_electrons_with_the_hole": 0.82, "correction_for_the_hole's_images_already_included_eV": -0.01}}, {"line": "Rh 3d5/2", "atom": "Rh3", "which_is": "surface Rh bonded to 9 Rh, and to O of the species", "atoms_like_it_with_itself": 1, "bond_lengths_ang": {"Rh": "2.68 to 2.70", "species O": [2.19]}, "height_over_the_clean_face's_outermost_heavy_atom_ang": 0.1, "binding_energy_eV": {"r²SCAN": 307.07, "RPBE": 307.03, "PBEsol": 307.05}, "shifts": [{"from": "the substrate's own line", "eV": {"r²SCAN": -0.15, "RPBE": -0.19, "PBEsol": -0.17}, "initial-state_part_in_r²SCAN_eV": -0.21, "final-state_part_in_r²SCAN_eV": 0.06}], "in_r²SCAN": {"bader_charge_without_and_with_the_hole_e": [0.1, -0.02], "correction_for_the_hole's_images_already_included_eV": 0.0}}], "agreement_of_the_functionals": {"shifts_whose_sign_they_agree_on": 3, "shifts_whose_sign_they_disagree_on": 0, "their_mean_span": "0.18 eV, or 8% of the shifts' mean size"}, "clean_face's_top_atoms'_binding_energies_in_r²SCAN_eV": ["Rh bonded to 9 Rh, 0.0 Å deep: 306.79", "Rh bonded to 12 Rh, 2.2 Å deep: 307.41"], "structure": {"about": "In Å, with z along the outward normal. The atoms with lines are numbered, and the rest of the species and the slab's nearest atoms follow.", "cell_ang": [[10.714, 0.0, 0.0], [-5.357, 9.279, 0.0], [0.0, 0.0, 20.0]], "atoms": ["O1 0.00 0.00 0.00", "O2 0.11 -1.29 0.69", "Rh3 0.06 -0.07 -2.19", "H 0.00 -1.91 -0.07", "H -0.92 0.25 0.19", "Rh -1.30 -2.40 -2.26", "Rh 1.40 -2.40 -2.26", "Rh 1.38 0.70 -4.39", "Rh -1.28 0.70 -4.39", "Rh 2.75 -0.07 -2.26", "Rh 1.39 2.26 -2.26", "Rh 0.05 -1.61 -4.39", "Rh -1.30 2.26 -2.26", "Rh -2.65 -0.07 -2.26", "Rh 0.05 -4.71 -2.25"]}, "run_times": ["the ground state of a slab in VASP, in PBEsol and then RPBE and then r²SCAN (68 atoms): 1,442 s on 16 vCPUs (AMD EPYC).", "a core hole of a slab in VASP, in PBEsol and then RPBE and then r²SCAN, 3 runs (68 atoms): 2,176 to 2,941 s each on 16 vCPUs (AMD EPYC)."]}